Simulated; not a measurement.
{"formula": "C11H14Cl2N2Sn", "space_group": "P-1", "property": "orbital make-up of the electronic states", "method": {"name": "r²SCAN+rVV10, with Löwdin's projections of the states", "program": "our DFT code", "known_error": "In our tests on 61 crystals, our DFT code and VASP agreed within 0.05 eV on a centre and 1 point on a share nine times in ten, but another choice of orbitals often changes a share by 10 to 60% of itself, and typically moves a centre by 0.1 eV, or by 0.3 for an early metal's d and 0.7 for a metal's p."}, "notes": ["Our DFT code projects the states on free atoms' orbitals, made orthogonal by Löwdin's method, and our own script averages over energy, so counts and shares are approximate.", "A shell's centre is the mean energy of the middle 80% of its filled states, over all its element's atoms, and its marks are the means around their 10% and 90% points. Its count includes its share of the bonds, so a formally empty shell has one too.", "Energies are from the valence-band top, and states are counted down to −12 eV, or −17 for Sn 5s. A shell may have gaps between its marks, so its centre is a mean and needn't be a level. Weight in a distant band can pull a mark far out, and the centre too.", "The shares of the highest filled and the lowest empty state are means over any states that are degenerate with them. Those within 0.3 eV can differ, since a flatter band nearby can outweigh that state.", "The rest of the states lies in shells that aren't named, such as most elements' outer s, or in no orbital, as between the atoms.", "These states are calculated without spin–orbit coupling, which would split Sn 5p.", "The remaining notes are on the crystal's structure and ground state.", "In a crystal of molecules, the gap in r²SCAN+rVV10 was typically 35 to 45% narrower than by G₀W₀ in our tests."], "caution": "Some of these results are doubtful; see the notes after them.", "structure": {"cell": {"a": 6.989, "b": 9.461, "c": 10.536, "alpha": 73.21, "beta": 89.84, "gamma": 77.73}, "sites": [["N", "2i", 0.0821, 0.377, 0.3246], ["N", "2i", 0.1761, 0.728, 0.8033], ["H", "2i", 0.0396, 0.1142, 0.8753], ["H", "2i", 0.0319, 0.3678, 0.9258], ["H", "2i", 0.1066, 0.3646, 0.4241], ["H", "2i", 0.1707, 0.4475, 0.2759], ["H", "2i", 0.2796, 0.2612, 0.9433], ["H", "2i", 0.2452, 0.6133, 0.4687], ["H", "2i", 0.2216, 0.4249, 1.0005], ["H", "2i", 0.2652, 0.7591, 0.5396], ["H", "2i", 0.3704, 0.9425, 0.947], ["H", "2i", 0.2949, 0.8412, 0.233], ["H", "2i", 0.4465, 0.697, 0.8938], ["H", "2i", 0.4295, 0.1815, 0.3925], ["H", "2i", 0.4767, 0.6148, 0.5391], ["H", "2i", 0.4713, 0.068, 0.652], ["Sn", "2i", 0.2426, 0.51, 0.7349], ["C", "2i", 0.007, 0.1824, 0.2346], ["C", "2i", 0.0778, 1.0052, 0.8569], ["C", "2i", 0.0631, 0.04, 0.2093], ["C", "2i", 0.1425, 0.2321, 0.3012], ["C", "2i", 0.1861, 0.3738, 0.9257], ["C", "2i", 0.2594, 0.9116, 0.8955], ["C", "2i", 0.3037, 0.7731, 0.8662], ["C", "2i", 0.2534, 0.9506, 0.2513], ["C", "2i", 0.3187, 0.6396, 0.5473], ["C", "2i", 0.3269, 0.1421, 0.3413], ["C", "2i", 0.3826, 0.0013, 0.3162], ["Cl", "2i", 0.1834, 0.3011, 0.6366], ["Cl", "2i", 0.3861, 0.5661, 0.1752]], "relaxed_in": "r²SCAN+rVV10", "starting_structure": "a measured one from the Crystallography Open Database"}, "values": {"filled_shells": {"N 2p": {"electrons_per_atom": 3.8, "centre_eV": -5.06, "lower_mark_eV": -8.9, "upper_mark_eV": -1.2}, "H 1s": {"electrons_per_atom": 0.7, "centre_eV": -5.91, "lower_mark_eV": -11.6, "upper_mark_eV": -3.0}, "Sn 5s": {"electrons_per_atom": 1.1, "centre_eV": -6.45, "lower_mark_eV": -12.5, "upper_mark_eV": -2.8}, "Sn 5p": {"electrons_per_atom": 1.4, "centre_eV": -3.32, "lower_mark_eV": -10.3, "upper_mark_eV": -1.5}, "C 2p": {"electrons_per_atom": 2.9, "centre_eV": -4.41, "lower_mark_eV": -9.0, "upper_mark_eV": -0.9}, "Cl 3p": {"electrons_per_atom": 5.6, "centre_eV": -1.23, "lower_mark_eV": -2.9, "upper_mark_eV": -0.5}}, "shares_within_0.3_eV_of_the_valence_band_top_percent": {"C 2p": 53, "Cl 3p": 28, "N 2p": 11, "Sn 5s": 2, "H 1s": 2, "the rest": 4}, "shares_within_0.3_eV_of_the_conduction_band_bottom_percent": {"C 2p": 78, "N 2p": 17, "Cl 3p": 1, "H 1s": 1, "the rest": 3}, "shares_of_the_highest_filled_state_percent": {"C 2p": 50, "Cl 3p": 29, "N 2p": 12, "Sn 5s": 2, "H 1s": 2, "Sn 5p": 1, "the rest": 4}, "shares_of_the_lowest_empty_state_percent": {"C 2p": 78, "N 2p": 17, "H 1s": 1, "the rest": 3}}, "ground_state": {"method": "r²SCAN+rVV10", "program": "our DFT code", "energy_above_hull_meV_per_atom": 163, "magnetic_order": "none"}, "notes_on_the_results": {"notes": ["What a shell has below the lowest energy that is counted, as in the 2s bands of N, O and F, is left out, so its count can be short. That limit may run through a band here, so the marks and centres of H 1s and Sn 5p may depend on it.", "The remaining notes are on the crystal's structure and ground state.", "Its volume ends 6% smaller than in the measured structure from which it began. The calculation leaves out thermal and zero-point expansion."]}, "run_times": {"this_property": ["Our DFT code, r²SCAN+rVV10 single point with density of states (60 atoms, 36 k-points, 336-point k-mesh for the density of states): 2.6 min on 16 vCPUs (Intel Xeon)."]}}